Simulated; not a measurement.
{"formula": "KNa2UBr6", "space_group": "R3", "property": "electric field gradients and quadrupole couplings", "method": {"name": "r²SCAN+U (U = 1 eV on uranium)", "program": "dft", "known_error": "In our tests on 74 crystals, none a known magnet or with a U, 83 quadrupole couplings lay typically 10% from the measured ones, but small ones can be far off, and in four salts with nearly degenerate d orbitals Fe's Mössbauer splittings were mostly 1.6 to 3 times too large."}, "notes": ["The gradients are for atoms at rest. Vzz is the tensor's principal value of largest size. A coupling is the size of eQVzz/h, for the isotope's tabulated quadrupole moment Q (Stone, IAEA, INDC(NDS)-0833, 2021). A site's number counts its element's sites in the structure's order.", "Spin–orbit coupling is left out, which can move the gradients at and beside U. In our tests it moved some heavy elements' by next to nothing, and Bi's in Bi₂Se₃ by over half.", "The gradients are those of the magnetic state, whose order, uneven filling of the orbitals or slight distortion can give a site a gradient or an asymmetry that the structure's symmetry forbids. Where it makes a site's atoms differ, the largest is given. An NQR line leaves out the hyperfine field of that order, which would split it.", "The remaining notes are on the crystal's structure and ground state.", "The ground state's moments on uranium are the spins alone, without the orbital moments that spin–orbit coupling brings. The real moments on uranium, and their order, may be quite different, or they may vanish.", "In our tests on UO₂, CeO₂ and CeF₃, the gap in r²SCAN+U was about 1 to 3 eV too narrow (against the measured gaps in Chen and Kaltsoyannis, J. Phys. Chem. C 126, 11426, 2022; Lukens et al., Chemical Science, 2023; and Itoh et al., Journal of Luminescence, 2009).", "With spin–orbit coupling a gap in r²SCAN+U is usually too narrow, so it needn't be nearer the real one than the gap without.", "r²SCAN+U can choose the wrong magnetic order, or give one to a crystal that really has none."], "caution": "Some of these results are doubtful; see the notes after them.", "values": {"sites": {"K": {"Vzz_1e21_V_per_m2": 0.6, "asymmetry": 0.0, "isotope": "39K", "quadrupole_coupling_size_MHz": 0.879, "highest_NQR_line_MHz": 0.44}, "Na1": {"Vzz_1e21_V_per_m2": 0.067, "asymmetry": 0.0, "isotope": "23Na", "quadrupole_coupling_size_MHz": 0.17, "highest_NQR_line_MHz": 0.085}, "Na2": {"Vzz_1e21_V_per_m2": 0.026, "asymmetry": 0.0, "isotope": "23Na", "quadrupole_coupling_size_MHz": 0.064, "highest_NQR_line_MHz": 0.032}, "U": {"Vzz_1e21_V_per_m2": null}, "Br1": {"Vzz_1e21_V_per_m2": 7.21, "asymmetry": 0.84, "Vzz_axis": "towards a neighbouring U", "isotope": "79Br", "quadrupole_coupling_size_MHz": 53.9, "highest_NQR_line_MHz": 29.9}, "Br2": {"Vzz_1e21_V_per_m2": -5.92, "asymmetry": 0.91, "Vzz_axis": "at 72° to its shortest bond (to Na)", "isotope": "79Br", "quadrupole_coupling_size_MHz": 44.2, "highest_NQR_line_MHz": 24.9}}}, "structure": {"cell": {"a": 7.606, "c": 20.628}, "sites": [["K", "3a", 0, 0, 0], ["Na", "3a", 0, 0, 0.1988], ["Na", "3a", 0, 0, 0.7102], ["U", "3a", 0, 0, 0.5154], ["Br", "9b", 0.0094, 0.3473, 0.7783], ["Br", "9b", 0.0661, 0.7138, 0.2745]], "relaxed_in": "r²SCAN+U (U = 1 eV on uranium)", "starting_structure": "a calculated one from the Alexandria database"}, "ground_state": {"method": "r²SCAN+U", "program": "dft", "energy_above_hull_meV_per_atom": 30, "magnetic_order": "ferromagnetic", "kind_of_order_is_decided_in_this_method": false}, "notes_on_the_results": {"notes": ["In 10²¹ V/m², Vzz comes out as +0.78 (asymmetry 0.00) at U. That isn't given as a value, since the f shell may be partly filled, and this calculation can't be relied on for which of its orbitals are filled.", "By Löwdin's projections, Br1's p orbital along the axis of Vzz holds 1.79 electrons, and the two across it 1.89 each on average; Br2's p orbital along the axis of Vzz holds 1.90 electrons, and the two across it 1.83 each on average. These counts move charge from anions to cations, so they compare only between sites with like neighbours, and to about 0.03 electron. In our tests an imbalance of under 0.2 electron followed the gradient poorly.", "Where the asymmetry is near 1, Vzz's sign and axis say little.", "The remaining notes are on the crystal's structure and ground state.", "The magnetic order is undecided, since the lowest states are too close to rank with confidence. The spins lie 7.6 Å or more apart and hardly couple, so they would be paramagnetic at all but the lowest temperatures.", "The electrons with a U may settle in several states, and this is the lowest that a search found in this cell."]}, "run_times": {"this_property": ["r²SCAN+U single point with electric field gradients (10 atoms, 128 k-points, spin-polarised): 35 s on 16 vCPUs (Intel Xeon).", "r²SCAN+U single point (10 atoms, 128 k-points, spin-polarised): 29 s on 16 vCPUs (Intel Xeon).", "Together these used 17 vCPU-minutes."]}}